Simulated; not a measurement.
{"formula": "BaIn2PaCl8", "space_group": "Pmmm", "property": "effective masses", "method": {"name": "r²SCAN+rVV10 without spin–orbit coupling or phonons, as the bare bands' conductivity masses, averaged over each edge's carriers at 300 K", "program": "The DFT code and BoltzTraP2 26.3.1"}, "notes": ["A carrier's mass is the harmonic mean over directions.", "The distance to the next band is the least at one k-point, among the states within 0.1 eV of the edge.", "The moments are held in their order, which a real crystal may have lost at 300 K. Another order, even of nearly the same energy, can halve or double a heavy mass.", "Values are capped at 50 mₑ. A heavier mass is only rough, and the interpolation's noise can make it far too light.", "In reality an actinide's 5f bands are much changed by spin–orbit coupling and by correlation, which are left out, so the figures for any edge that is made of them are only a rough guide.", "The remaining notes are on the crystal's structure and ground state.", "Few compounds of Pa have been made, so a missing competing phase is likelier than usual.", "A partly filled 5f shell has several states in r²SCAN, and a calculation can end in one that is up to 0.1 eV per atom above the lowest, with another gap and another ranking of the magnetic orders.", "r²SCAN puts the filled 5f levels of protactinium too high and the empty ones too low, so the real gap may be much wider than r²SCAN's, as it was by 1.5 to 2 eV in our tests of three dioxides.", "With spin–orbit coupling a gap in r²SCAN+rVV10 is usually too narrow, so it needn't be nearer the real one than the gap without.", "r²SCAN+rVV10 can choose the wrong magnetic order, or give one to a crystal that really has none."], "caution": "Some of these results are doubtful; see the notes after them.", "values": {"electron_mass_mₑ": "over 50", "electron_masses_by_direction_mₑ": {"along b": 35, "along a": "over 50", "along c": "over 50"}, "electron_density_of_states_mass_mₑ": 14, "effective_density_of_conduction_states_at_300_K_per_cm3": 1.3e+21, "distance_to_the_next_conduction_band_of_its_spin_eV": 0.06, "hole_mass_mₑ": 47, "hole_masses_by_direction_mₑ": {"along a": 16, "along b": "over 50", "along c": "over 50"}, "hole_density_of_states_mass_mₑ": 15, "effective_density_of_valence_states_at_300_K_per_cm3": 1.5e+21, "distance_to_the_next_valence_band_of_its_spin_eV": 0.63}, "structure": {"cell": {"a": 4.923, "b": 7.475, "c": 9.802}, "sites": [["Ba", "1a", 0, 0, 0], ["In", "2t", 0.5, 0.5, 0.2458], ["Pa", "1c", 0, 0, 0.5], ["Cl", "2o", 0.5, 0.2518, 0], ["Cl", "2p", 0.5, 0.204, 0.5], ["Cl", "4u", 0, 0.2235, 0.2799]], "relaxed_in": "r²SCAN+rVV10", "starting_structure": "a calculated one from the Alexandria database"}, "ground_state": {"method": "r²SCAN+rVV10", "program": "dft", "energy_above_hull_meV_per_atom": 49, "magnetic_order": "antiferromagnetic"}, "notes_on_the_results": {"notes": ["Electrons: 35.0 mₑ along b, 100 along a and 460 along c, with a harmonic mean of 74. Their density-of-states mass, with all bands and valleys, is 14.2 mₑ. At the edge's own wavevector, the next band of its spin lies 0.12 eV higher. Among the states within 0.1 eV of the edge, that vertical distance falls to about 0.06 eV.", "Holes: 16.0 mₑ along a, 1500 along b and 82000 along c, with a harmonic mean of 47.4. Their density-of-states mass, with all bands and valleys, is 15.0 mₑ. At the edge's own wavevector, the next band of its spin lies 0.63 eV lower. Among the states within 0.1 eV of the edge, that vertical distance is no smaller.", "The gap of these bands, 0.92 eV, is well under HSE06's, 2.74, so their edges may be other states than the real ones, or have other shapes.", "The magnetic cell is twice as large as the crystal's primitive cell. That folds the bands, so the next band can be the same one, brought from another wavevector.", "The remaining notes are on the crystal's structure and ground state.", "The crystal's relaxation began in space group P2/m with 12 atoms in the primitive cell, and ended within 0.03 Å of the higher symmetry of space group Pmmm.", "The crystal's strongest bonds, judged by their lengths, formed layers before its relaxation, and now form a three-dimensional network.", "The ground state's moments on protactinium are the spins alone, without the orbital moments that spin–orbit coupling brings. The real moments on protactinium, and their order, may be quite different, or they may vanish."], "on_the_method": {"known_error": "We have no test on magnets or on bands as narrow as its electrons' and holes', whose masses depend strongly on the functional, and whose real carriers often hop as small polarons."}}, "run_times": {"this_property": ["r²SCAN+rVV10 single point with band energies, 5 runs (24 atoms, 72 k-points, spin-polarised): from 14 s (bands at 2 k-points) to 98 s (bands at 320 k-points) on 16 vCPUs, summing to 4.4 min.", "BoltzTraP2, band interpolation and Boltzmann transport (24 atoms, 10 bands, 32 irreducible k-points): 3 s on 4 vCPUs (AMD EPYC).", "Together these used 70 vCPU-minutes."]}}